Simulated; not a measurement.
{"formula": "CoSc2O4", "space_group": "Fd-3m", "property": "lattice thermal conductivity", "of": {"temperature_K": 300}, "method": {"name": "the phonons' Boltzmann equation with three-phonon, four-phonon and isotope scattering but none by spins, and wave-like tunnelling between branches, on forces from r²SCAN+U", "program": "The DFT code, phono3py 4.13 and FourPhonon 1.3, with our own scripts for the force constants", "known_error": "In our test of r²SCAN near 300 K on 44 crystals that are bonded in three dimensions, it lay typically 13% above single crystals' measured values and 50% above polycrystals', and one in ten was off by a factor of 2. None of those was a metal or a magnet, or held hydrogen."}, "notes": ["The conductivity is a mean over directions, for the perfect lattice as it is at 0 K, whether or not that survives to this temperature.", "The force constants were fitted to the forces in 22 randomly displaced supercells, with Born charges found by perturbation theory with PBEsol+U, on the crystal as relaxed in that, with a U of 3.32 eV on Co.", "The strongest bonds set the cubic forces' share, which says little of a loosely held atom.", "The carriers' medians are weighted by the heat that each mode carries, and that of the free path needn't be the product of the other two. These medians follow whichever modes still carry the heat, so more scattering can raise them.", "Branches are counted from the lowest at each wavevector.", "The phonons' mesh has 729 wavevectors, and a listed mode's share of the heat is that of all its equivalent wavevectors together. The modes nearest Γ also stand for the longer waves that the mesh misses, so their shares, and those of the lowest frequencies, depend on the mesh.", "Tunnelling between branches is in the conductivity, and is left out of the shares of the heat and of the medians.", "The crystal is taken as perfectly ordered, and any mixing of its elements on one kind of site, as in a solid solution, would usually lower the conductivity, and greatly if their masses differ widely.", "The heat capacity and the diffusivity too are the vibrations' alone.", "Wavevectors q are in the reciprocal axes of the conventional cell.", "The remaining notes are on the crystal's structure and ground state.", "In our tests on oxides, the gap in r²SCAN with a U missed measured ones by 0.5 eV on average, and was about as often too wide as too narrow.", "r²SCAN+U can choose the wrong magnetic order, or give one to a crystal that really has none."], "structure": {"origin_choice": 2, "cell": {"a": 8.747}, "sites": [["Co", "8a", 0.125, 0.125, 0.125], ["Sc", "16d", 0.5, 0.5, 0.5], ["O", "32e", 0.2592, 0.2592, 0.2592]], "relaxed_in": "r²SCAN+U (U = 2.3 eV on Co)", "starting_structure": "a calculated one from the Open Quantum Materials Database"}, "values": {"conductivity_W_per_m_K": 19, "isotopically_pure_conductivity_W_per_m_K": 19, "conductivity_in_100_nm_grains_W_per_m_K": 9.0, "frequency_below_which_heat_is_carried_in_100_nm_grains_cm-1": {"50%": 106, "90%": 253}, "percent_of_heat_by_the_lowest_three_branches_in_100_nm_grains": 66, "lattice_thermal_diffusivity_mm2_per_s": 7.0, "isochoric_heat_capacity_MJ_per_m3_K": 2.68, "heat_carriers": {"median_free_path_nm": 120, "median_speed_km_per_s": 3.9, "median_lifetime_ps": 27, "percent_of_heat_capacity_that_carries_half_the_heat": 0.6}, "frequency_below_which_heat_is_carried_cm-1": {"50%": 73, "90%": 199}, "percent_of_heat_by_frequency_cm-1": {"0 to 50": 18, "50 to 100": 50, "100 to 150": 18, "150 to 200": 4, "200 to 250": 5, "250 to 300": 1, "over 300": 4}, "percent_of_heat_by_branch": {"1": 27, "2": 33, "3": 22, "4": 2, "5": 3, "6": 2, "7 to 42": 11}, "modes_that_carry_the_most_heat": [{"branch": 3, "at": "q = (1/9, 1/9, 1/9)", "equivalent_wavevectors": 8, "frequency_cm-1": 60, "speed_km_per_s": 8.0, "lifetime_ps": 55, "percent_of_heat": 9.5}, {"branch": 1, "at": "q = (1/3, 1/9, 1/9)", "equivalent_wavevectors": 24, "frequency_cm-1": 58, "speed_km_per_s": 4.3, "lifetime_ps": 50, "percent_of_heat": 5.2}, {"branch": 3, "at": "q = (2/9, 0, 0)", "equivalent_wavevectors": 6, "frequency_cm-1": 64, "speed_km_per_s": 7.4, "lifetime_ps": 48, "percent_of_heat": 4.9}, {"branch": 2, "at": "q = (2/9, 2/9, 0)", "equivalent_wavevectors": 12, "frequency_cm-1": 55, "speed_km_per_s": 4.5, "lifetime_ps": 69, "percent_of_heat": 4.3}, {"branch": 1, "at": "q = (1/9, 1/9, 1/9)", "equivalent_wavevectors": 8, "frequency_cm-1": 29, "speed_km_per_s": 3.8, "lifetime_ps": 100, "percent_of_heat": 4.2}, {"branch": 2, "at": "q = (1/9, 1/9, 1/9)", "equivalent_wavevectors": 8, "frequency_cm-1": 29, "speed_km_per_s": 3.8, "lifetime_ps": 100, "percent_of_heat": 4.2}, {"branch": 1, "at": "q = (2/9, 0, 0)", "equivalent_wavevectors": 6, "frequency_cm-1": 38, "speed_km_per_s": 4.4, "lifetime_ps": 110, "percent_of_heat": 3.9}, {"branch": 2, "at": "q = (2/9, 0, 0)", "equivalent_wavevectors": 6, "frequency_cm-1": 38, "speed_km_per_s": 4.4, "lifetime_ps": 110, "percent_of_heat": 3.9}], "heat_capacity_weighted_anharmonic_linewidth_percent_of_frequency": 1.5, "cubic_forces_at_classical_thermal_displacements_percent_of_harmonic": 16, "four_phonon_percent_of_heat_carrying_phonons_scattering": 4, "tunnelling_percent_of_conductivity": 3}, "ground_state": {"method": "r²SCAN+U", "program": "dft", "energy_above_hull_meV_per_atom": 35, "magnetic_order": "antiferromagnetic"}, "notes_on_the_results": {"notes": ["The forces are those of the antiferromagnetic state that was calculated, at 0 K. Its spins or orbitals then have less symmetry than the crystal, so the fit averages the force constants over their domains, and misses the harmonic forces by 1.1%. Heat that the spins carry is left out, and so is their scattering of phonons. That scattering would lower the lattice's part, above all where the spins are disordered. In our test at 300 K, MnF₂, MnO and MnTe, and NiO and Fe₂O₃ with a U, came out at 0.7 to 1.4 times their measured conductivities, but Cr₂O₃ at 3.4 times.", "The conductivity would be 4% higher without four-phonon scattering, and unchanged in the relaxation-time approximation.", "Our own correction for the longest sound waves, which phono3py's mesh samples poorly, gives 15% of the conductivity.", "The grains' walls are taken to scatter every phonon. The conductivity in grains includes 0.55 W/(m K) of tunnelling, which was calculated again with the walls' scattering added to the modes' widths.", "Tunnelling isn't calculated again for the mean values without four-phonon scattering and with one isotope of each element, but is held at 0.59 W/(m K).", "By the fitted force constants, the lowest optical mode at Γ is 116 cm⁻¹, with 87% of its kinetic energy on Sc and 13% on O; and the lowest mode of the waves that double the cell, at L, is 97 cm⁻¹, moving the atoms mostly across the wavevector, with 55% of its kinetic energy on Sc, 26% on O and 19% on Co. A mode can be low because its atoms are heavy, so these shares needn't show which atom is held most loosely.", "A separate calculation of its harmonic spectrum, by frozen waves, found no imaginary mode at its own wavevectors."]}, "run_times": {"this_property": ["Drawing of randomly displaced supercells: 1 s on 4 vCPUs (Intel Xeon).", "r²SCAN+U single point, 26 runs (spin-polarised): from 29 s (84 atoms, 4 k-points) to 5.5 min (140 atoms, 6 k-points) on 16 vCPUs, summing to 31 min.", "PBEsol+U single point, 2 runs (28 atoms, 36 k-points, spin-polarised): 21 to 24 s each on 4 vCPUs (AMD EPYC).", "PBEsol+U single point (28 atoms, 108 k-points, spin-polarised): 20 s on 16 vCPUs (AMD EPYC).", "PBEsol+U search for the lowest filling of the orbitals (28 atoms, 8 k-points, spin-polarised, light settings): 56 s on 4 vCPUs (AMD EPYC).", "PBEsol+U relaxation (28 atoms, 36 k-points, spin-polarised, 5 steps): 19 s on 16 vCPUs (AMD EPYC).", "PBEsol+U single point with band energies, 3 runs (28 atoms, 108 k-points, spin-polarised): from 21 s (bands at 11 k-points) to 36 s (bands at 67 k-points) on 16 vCPUs (AMD EPYC), summing to 80 s.", "PBEsol+U DFPT permittivity and Born charges with their ground state (28 atoms, 75 k-points, further k-points of its own for the field's response, spin-polarised): 2.2 min on 16 vCPUs (AMD EPYC).", "phono3py and FourPhonon, phonon Boltzmann transport with three-phonon scattering and randomly sampled four-phonon processes, after a fit of force constants to given forces (14 atoms, 729 three-phonon q-points): 96 s on 16 vCPUs (AMD EPYC).", "Together these used 10 vCPU-hours."]}}